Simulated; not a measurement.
{"formula": "La3Ni2Pt2Ge4", "space_group": "Immm", "property": "Bader charges", "method": {"name": "r²SCAN, with Bader's analysis of the density", "program": "our DFT code", "known_error": "In our tests on over 100 crystals, our DFT code's and VASP's mean charges of an element differed by 0.01 e in the median, and by about 0.3 e at most, in perchlorates, where our DFT code's match a calculation with all the electrons."}, "notes": ["Sites are numbered by element in the order of the structure's list, and are given only where an element's atoms differ by 0.05 e or more.", "A Bader charge is not an oxidation state: in a salt it's usually smaller, and in an alloy it also counts how the atoms share the space.", "Our own script averages the atoms' charges, and gives any maximum of the density on a bond between two like atoms of a non-metal or metalloid to those atoms.", "Electrons between the atoms, as in an electride, count as an atom's unless the density has a maximum there.", "The values leave out spin–orbit coupling."], "structure": {"cell": {"a": 4.203, "b": 4.325, "c": 24.58}, "sites": [["La", "2a", 0, 0, 0], ["La", "4j", 0.5, 0, 0.3479], ["Ni", "4i", 0, 0, 0.2493], ["Pt", "4j", 0.5, 0, 0.1009], ["Ge", "4i", 0, 0, 0.4489], ["Ge", "4j", 0.5, 0, 0.2042]], "relaxed_in": "r²SCAN", "starting_structure": "a calculated one from the Open Quantum Materials Database"}, "values": {"mean_charges_e": {"La": 1.62, "Ni": -0.35, "Pt": -1.29, "Ge": -0.4}, "charges_of_unlike_sites_e": {"Ge1": -0.49, "Ge2": -0.31}, "mean_basin_volumes_Å3": {"La": 21.2, "Ni": 14.6, "Pt": 26.1, "Ge": 19.6}}, "ground_state": {"method": "r²SCAN", "program": "our DFT code", "energy_above_hull_meV_per_atom": 9, "magnetic_order": "none"}, "run_times": {"this_property": ["Our DFT code, r²SCAN single point with Bader charges (11 atoms, 400 k-points): 58 s on 4 vCPUs (AMD EPYC)."]}}